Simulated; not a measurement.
{"series": "Monolayers with Li on the site of an anion", "what_changes": "the host", "about": "These values are gathered from the members' own records, and the series may have further members that aren't given here. A pair of members is compared in the methods that have both. The methods disagree on it if two put it in opposite orders, each by more than any stated margin, and it's otherwise too close to tell if one is within that margin. Signs are counted likewise. A percentage is null where the mean size is within the margin. Agreement between methods doesn't show that they're right.", "quantities": [{"quantity": "the neutral defect's formation energy, with every element from its own phase, in eV", "methods_and_checks": ["Plane-wave DFT, of single defects or pairs in free-standing monolayers, in cells of 72 to 252 sites at Γ, with no spin–orbit coupling. Each charge's lowest shape and spin was searched for, and charged cells are corrected to a lone defect. HSE06, r²SCAN+rVV10 and rev-vdW-DF2 are relaxed on their own lattices. The screened hybrid, whose exact exchange follows the sheet's screening, is a single point on HSE06's structure. X_Y is X on a site of Y, v a vacancy, ad an adatom and i an interstitial. The levels missed their lab check, by about 15% of the gap against 12 that were measured on substrates, and ordered those no better than chance. HSE06's type of doping was right in 24 of 26 cases. No formation energy was checked against a measurement."], "members": [{"member": "Li_S in MoS₂", "HSE06": 1.77, "r²SCAN+rVV10": 1.82, "rev-vdW-DF2": 1.85}, {"member": "Li_S in WS₂", "HSE06": 2.28, "r²SCAN+rVV10": 2.27, "rev-vdW-DF2": 2.24}, {"member": "Li_Se in WSe₂", "HSE06": 2.22, "r²SCAN+rVV10": 2.17, "rev-vdW-DF2": 2.08}, {"member": "Li_Se in MoSe₂", "HSE06": 1.84, "r²SCAN+rVV10": 1.86, "rev-vdW-DF2": 1.82}, {"member": "Li_Te in MoTe₂", "HSE06": 1.58, "r²SCAN+rVV10": 1.6, "rev-vdW-DF2": 1.58}, {"member": "Li_N in h-BN", "note": "The defect bends or strains the whole cell, so its energies depend on the cell's size, and a substrate would change them.", "HSE06": 8.09, "r²SCAN+rVV10": 8.04, "rev-vdW-DF2": 7.63}, {"member": "Li_Se in PdSe₂", "HSE06": 1.06, "r²SCAN+rVV10": 0.89, "rev-vdW-DF2": 0.77}], "agreement": {"margin": 0.1, "all methods": {"on_each_member's_sign": {"agree": 7, "disagree": 0}, "on_each_pair's_order": {"agree": 19, "disagree": 0, "too_close_to_tell": 2}}, "r²SCAN+rVV10 against HSE06": {"on_each_member's_sign": {"agree": 7, "disagree": 0}, "on_each_pair's_order": {"agree": 19, "disagree": 0, "too_close_to_tell": 2}, "mean_difference": -0.0271, "mean_absolute_difference_as_percent_of_the_mean_size": 2.0, "mean_absolute_difference_in_changes_between_members_as_percent_of_their_mean_size": 3.8}, "rev-vdW-DF2 against HSE06": {"on_each_member's_sign": {"agree": 7, "disagree": 0}, "on_each_pair's_order": {"agree": 19, "disagree": 0, "too_close_to_tell": 2}, "mean_difference": -0.124, "mean_absolute_difference_as_percent_of_the_mean_size": 5.5, "mean_absolute_difference_in_changes_between_members_as_percent_of_their_mean_size": 10.1}}}, {"quantity": "the (+1/0) level, in eV above the middle of each method's own gap", "methods_and_checks": ["Plane-wave DFT, of single defects or pairs in free-standing monolayers, in cells of 72 to 252 sites at Γ, with no spin–orbit coupling. Each charge's lowest shape and spin was searched for, and charged cells are corrected to a lone defect. HSE06, r²SCAN+rVV10 and rev-vdW-DF2 are relaxed on their own lattices. The screened hybrid, whose exact exchange follows the sheet's screening, is a single point on HSE06's structure. X_Y is X on a site of Y, v a vacancy, ad an adatom and i an interstitial. The levels missed their lab check, by about 15% of the gap against 12 that were measured on substrates, and ordered those no better than chance. HSE06's type of doping was right in 24 of 26 cases. No formation energy was checked against a measurement."], "members": [{"member": "Li_S in MoS₂", "note": "HSE06's gap is 2.22 eV.", "HSE06": -0.35, "screened hybrid": -0.31, "r²SCAN+rVV10": -0.32, "rev-vdW-DF2": -0.26}, {"member": "Li_S in WS₂", "note": "HSE06's gap is 2.36 eV.", "HSE06": -0.31, "screened hybrid": -0.3, "r²SCAN+rVV10": -0.3, "rev-vdW-DF2": -0.28}, {"member": "Li_Se in WSe₂", "note": "HSE06's gap is 2.08 eV.", "HSE06": -0.4, "screened hybrid": -0.39, "r²SCAN+rVV10": -0.37, "rev-vdW-DF2": -0.34}, {"member": "Li_Se in MoSe₂", "note": "HSE06's gap is 1.98 eV.", "HSE06": -0.46, "screened hybrid": -0.41, "r²SCAN+rVV10": -0.39, "rev-vdW-DF2": -0.33}, {"member": "Li_Te in MoTe₂", "note": "HSE06's gap is 1.57 eV.", "HSE06": -0.46, "screened hybrid": -0.39, "r²SCAN+rVV10": -0.38, "rev-vdW-DF2": -0.26}, {"member": "Li_N in h-BN", "note": "HSE06's gap is 5.67 eV. At the charge +1 the same atoms were 0.2 eV lower as another defect, in HSE06, which isn't counted.", "HSE06": -0.96, "screened hybrid": -0.58}, {"member": "Li_Se in PdSe₂", "note": "Its atoms didn't stay as named."}], "agreement": {"margin": 0.1, "all methods": {"on_each_member's_sign": {"agree": 6, "disagree": 0}, "on_each_pair's_order": {"agree": 5, "disagree": 0, "too_close_to_tell": 10}}, "screened hybrid against HSE06": {"on_each_member's_sign": {"agree": 6, "disagree": 0}, "on_each_pair's_order": {"agree": 6, "disagree": 0, "too_close_to_tell": 9}, "mean_difference": 0.0933, "mean_absolute_difference_as_percent_of_the_mean_size": 19.0, "mean_absolute_difference_in_changes_between_members_as_percent_of_their_mean_size": 56.0}, "r²SCAN+rVV10 against HSE06": {"on_each_member's_sign": {"agree": 5, "disagree": 0}, "on_each_pair's_order": {"agree": 0, "disagree": 0, "too_close_to_tell": 10}, "mean_difference": 0.044, "mean_absolute_difference_as_percent_of_the_mean_size": 11.1, "mean_absolute_difference_in_changes_between_members_as_percent_of_their_mean_size": null}, "rev-vdW-DF2 against HSE06": {"on_each_member's_sign": {"agree": 5, "disagree": 0}, "on_each_pair's_order": {"agree": 0, "disagree": 0, "too_close_to_tell": 10}, "mean_difference": 0.102, "mean_absolute_difference_as_percent_of_the_mean_size": 25.8, "mean_absolute_difference_in_changes_between_members_as_percent_of_their_mean_size": null}}}, {"quantity": "the (0/-1) level, in eV above the middle of each method's own gap", "methods_and_checks": ["Plane-wave DFT, of single defects or pairs in free-standing monolayers, in cells of 72 to 252 sites at Γ, with no spin–orbit coupling. Each charge's lowest shape and spin was searched for, and charged cells are corrected to a lone defect. HSE06, r²SCAN+rVV10 and rev-vdW-DF2 are relaxed on their own lattices. The screened hybrid, whose exact exchange follows the sheet's screening, is a single point on HSE06's structure. X_Y is X on a site of Y, v a vacancy, ad an adatom and i an interstitial. The levels missed their lab check, by about 15% of the gap against 12 that were measured on substrates, and ordered those no better than chance. HSE06's type of doping was right in 24 of 26 cases. No formation energy was checked against a measurement."], "members": [{"member": "Li_S in MoS₂", "note": "HSE06's gap is 2.22 eV.", "HSE06": 0.65, "screened hybrid": 0.71, "r²SCAN+rVV10": 0.69, "rev-vdW-DF2": 0.74}, {"member": "Li_S in WS₂", "note": "HSE06's gap is 2.36 eV.", "HSE06": 0.8, "screened hybrid": 0.82, "r²SCAN+rVV10": 0.82, "rev-vdW-DF2": 0.83}, {"member": "Li_Se in WSe₂", "note": "HSE06's gap is 2.08 eV.", "HSE06": 0.62, "screened hybrid": 0.64, "r²SCAN+rVV10": 0.65, "rev-vdW-DF2": 0.69}, {"member": "Li_Se in MoSe₂", "note": "HSE06's gap is 1.98 eV.", "HSE06": 0.43, "screened hybrid": 0.5, "r²SCAN+rVV10": 0.51, "rev-vdW-DF2": 0.57}, {"member": "Li_Te in MoTe₂", "note": "HSE06's gap is 1.57 eV.", "HSE06": 0.24, "screened hybrid": 0.32, "r²SCAN+rVV10": 0.32, "rev-vdW-DF2": 0.43}, {"member": "Li_N in h-BN", "note": "HSE06's gap is 5.67 eV. In HSE06, the screened hybrid, r²SCAN+rVV10, rev-vdW-DF2 and r²SCAN+rVV10 with spin–orbit coupling electrons reach far into the cell's vacuum, so that state may not be bound.", "HSE06": 2.53, "screened hybrid": 2.78, "r²SCAN+rVV10": 2.13, "rev-vdW-DF2": 2.18}, {"member": "Li_Se in PdSe₂", "note": "HSE06's gap is 2.21 eV.", "HSE06": 0.72, "screened hybrid": 0.7, "r²SCAN+rVV10": 0.61, "rev-vdW-DF2": 0.51}], "agreement": {"margin": 0.1, "all methods": {"on_each_member's_sign": {"agree": 7, "disagree": 0}, "on_each_pair's_order": {"agree": 14, "disagree": 0, "too_close_to_tell": 7}}, "screened hybrid against HSE06": {"on_each_member's_sign": {"agree": 7, "disagree": 0}, "on_each_pair's_order": {"agree": 17, "disagree": 0, "too_close_to_tell": 4}, "mean_difference": 0.0686, "mean_absolute_difference_as_percent_of_the_mean_size": 8.7, "mean_absolute_difference_in_changes_between_members_as_percent_of_their_mean_size": 12.7}, "r²SCAN+rVV10 against HSE06": {"on_each_member's_sign": {"agree": 7, "disagree": 0}, "on_each_pair's_order": {"agree": 16, "disagree": 0, "too_close_to_tell": 5}, "mean_difference": -0.0371, "mean_absolute_difference_as_percent_of_the_mean_size": 12.7, "mean_absolute_difference_in_changes_between_members_as_percent_of_their_mean_size": 23.9}, "rev-vdW-DF2 against HSE06": {"on_each_member's_sign": {"agree": 7, "disagree": 0}, "on_each_pair's_order": {"agree": 14, "disagree": 0, "too_close_to_tell": 7}, "mean_difference": -0.00571, "mean_absolute_difference_as_percent_of_the_mean_size": 18.0, "mean_absolute_difference_in_changes_between_members_as_percent_of_their_mean_size": 30.9}}}]}